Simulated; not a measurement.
{"formula": "TlMgVCl6", "space_group": "C2/c", "property": "relaxed structure and formation energy", "method": {"name": "r²SCAN+U+rVV10 (U = 1 eV on V)", "program": "our DFT code", "known_error": "On oxides and halides with a U in our tests, it missed measured formation enthalpies by 0.03 eV per atom and volumes by 2% on average. Its competing phases and elements may have used any of our builds. Put on one zero, their energies agreed within 0.13 meV per atom in nine of ten, but about one magnetic run in fifty ended in another state."}, "notes": ["A learned potential took the relaxation's first steps, and DFT finished it. No distortion of lower symmetry was looked for, except any that an order of spins or orbitals brings, so the crystal may be unstable against one.", "The values with spin–orbit coupling rest on a further run, with no atom moved and the spins started along c. All the others leave it out. In our tests on six compounds, our DFT code and VASP differed by 0.01 eV per atom on average in the coupling's effect on the formation energy.", "The hull is built from a list of measured and predicted phases of these elements, in the same method. Most of those were relaxed by a learned potential and then loosely by DFT, which in a few left the potential's cell as it was.", "The energies of the metals with a U, and of O₂, F₂ and Cl₂, each have a shift that is fitted to measured formation enthalpies.", "A label such as Cl1 counts that element's sites, in the structure's order.", "The formation energy is relative to hcp Tl, hcp Mg, V's fitted energy and Cl₂'s fitted energy.", "Our list of phases has no other structure of this formula, so none was compared.", "In our tests on five chlorides and bromides, the gap in r²SCAN with a U was up to 1.5 eV too narrow.", "r²SCAN+U+rVV10 can choose the wrong magnetic order, or give one to a crystal that really has none.", "With a U, an order of the d orbitals can distort a crystal far more than it really does."], "caution": "Some of these results are doubtful; see the notes after them.", "values": {"formation_energy_eV_per_atom": -1.634, "energy_above_hull_meV_per_atom": 27, "band_gap_eV": 1.36, "gap_is_direct": false, "least_direct_gap_eV": 1.39, "density_g_per_cm3": 3.38, "volume_Å3_per_atom": 26.85, "magnetic_order": "ferromagnetic", "kind_of_order_is_decided_in_this_method": false, "net_moment_μB_per_formula_unit": 2.0, "formation_energy_with_spin_orbit_eV_per_atom": -1.613, "band_gap_with_spin_orbit_eV": 1.35, "dimensions_of_bonding": 3, "is_polar": false, "nearest_neighbours_Å": {"V–Cl": 2.38, "Mg–Cl": 2.48, "Tl–Cl": 3.14}, "neighbours": {"Tl": "6 Cl (4 at 3.14 and 2 at 3.15 Å) [TlCl₆ octahedron, angles 81 to 99°]", "Mg": "6 Cl (4 at 2.48 and 2 at 2.50 Å) [MgCl₆ octahedron, angles 81 to 98°]", "V": "6 Cl (2 at 2.38, 2 at 2.40 and 2 at 2.41 Å) [VCl₆ octahedron, angles 84 to 98°]", "Cl1": "1 V at 2.40 Å, 1 Mg at 2.48 Å and 1 Tl at 3.14 Å", "Cl2": "1 V at 2.38 Å, 1 Mg at 2.50 Å and 1 Tl at 3.15 Å", "Cl3": "1 V at 2.41 Å, 1 Mg at 2.48 Å and 1 Tl at 3.14 Å"}, "shortest_distances_of_other_pairs_Å": {"Mg–V": 3.66}, "lowest_mixture_of_other_formulas": [{"formula": "Tl3V2Cl9", "space_group": "P6_3/mmc", "share_of_atoms": 0.518, "formation_energy_eV_per_atom": -1.391, "structure_is_by_analogy": true}, {"formula": "MgCl2", "space_group": "R-3m", "share_of_atoms": 0.333, "formation_energy_eV_per_atom": -2.155, "structure_is_from": "the Materials Project"}, {"formula": "VCl3", "space_group": "P-1", "share_of_atoms": 0.148, "formation_energy_eV_per_atom": -1.498, "structure_is_from": "the Materials Project"}], "energy_above_that_mixture_meV_per_atom": 27}, "structure": {"cell": {"a": 6.36, "b": 10.989, "c": 13.83, "beta": 90.59}, "sites": [["Tl", "4a", 0, 0, 0], ["Mg", "4e", 0, 0.3331, 0.25], ["V", "4e", 0, 0.668, 0.25], ["Cl", "8f", 0.1233, 0.4946, 0.8519], ["Cl", "8f", 0.1786, 0.1896, 0.8509], ["Cl", "8f", 0.1938, 0.182, 0.3501]], "relaxed_in": "r²SCAN+U+rVV10 (U = 1 eV on V)", "before_relaxation": {"source": "a calculated one from the Alexandria database", "space_group": "P-31c", "cell": {"a": 6.43, "c": 14.253}, "sites": [["Tl", "2b", 0, 0, 0], ["Mg", "2c", "1/3", "2/3", 0.25], ["V", "2d", "2/3", "1/3", 0.25], ["Cl", "12i", 0.0138, 0.38, 0.6525]]}}, "notes_on_the_results": {"notes": ["The lowest orders that were compared lie within 1 meV per magnetic atom of each other, so in this method the crystal would order only below about 10 K, if at all, unless other pairs of spins couple more strongly.", "The crystal's relaxation began in space group P-31c with 18 atoms in the primitive cell, and didn't keep that symmetry.", "Through its 6 Cl, Tl shares corners with 6 Mg and 6 V. Through its 6 Cl, Mg shares edges with 3 V, and corners with 6 Tl. Through its 6 Cl, V shares edges with 3 Mg, and corners with 6 Tl.", "The magnetic order is undecided, since the lowest states are too close to rank with confidence.", "The gap depends on the order: in r²SCAN+U+rVV10 and on the same k-points, another state, with opposed spins and no net moment, has a gap that is 0.16 eV wider.", "Occupations of the d shells' natural orbitals, out of 1 for each spin, with U = 1 eV on V: V, majority 0.99 × 2, 0.29, 0.27, 0.14 and minority 0.23 × 2, 0.09, 0.07, 0.06.", "The electrons with a U may settle in several states, and this is the lowest that a search found in this cell. The orbitals with a U have less symmetry than the starting structure, and the atoms were free to follow.", "The band gap is indirect, from the zone-boundary point k = (0.5, 0.5, 0) to the zone-boundary point k = (0, 1, 0). Both edges of the gap belong to the majority spin. The least direct gap within one spin lies at the zone-boundary point k = (0, 1, 0). Here k is in the reciprocal axes of the conventional cell."]}, "run_times": {"relaxation_and_ground_state": ["The learned potential PET-OMat, first guess at the structure, which DFT may not use (18 atoms): 11 s on 4 vCPUs (AMD EPYC).", "Our DFT code, r²SCAN+U+rVV10 single point (18 atoms, 32 k-points, spin-polarised): 44 s on 4 vCPUs (AMD EPYC).", "Our DFT code, r²SCAN+U+rVV10 search for the lowest filling of the orbitals, 3 runs (18 atoms, 9 k-points, spin-polarised, light settings): 21 s to 5.5 min each on 4 vCPUs (AMD EPYC), summing to 10 min.", "Our DFT code, r²SCAN+U+rVV10 single point, 8 runs (18 atoms): from 10 s (24 k-points, light settings) to 59 s (32 k-points, spin-polarised) on 4 vCPUs (AMD EPYC), summing to 4.0 min.", "Our DFT code, r²SCAN+U+rVV10 single point, 15 runs (spin-polarised): from 8 s (18 atoms, 24 k-points, light settings) to 49 s (18 atoms, 24 k-points) on 16 vCPUs, summing to 4.6 min.", "Our DFT code, r²SCAN+U+rVV10 relaxation, 5 runs (18 atoms, spin-polarised): from 15 s (24 k-points, 2 steps) to 51 s (24 k-points, 8 steps) on 16 vCPUs, summing to 2.8 min.", "Our DFT code, r²SCAN+U+rVV10 single point with band energies, 3 runs (18 atoms, spin-polarised): from 16 s (96 k-points, bands at 27 k-points) to 36 s (96 k-points, bands at 50 k-points) on 16 vCPUs, summing to 69 s.", "Our DFT code, r²SCAN+U+rVV10+SOC single point with band energies (18 atoms, 18 k-points, bands at 13 k-points): 15 s on 16 vCPUs (AMD EPYC).", "Together these used 3.4 vCPU-hours."]}}